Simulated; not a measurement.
{"formula": "MnInCl6", "space_group": "C2", "property": "magnetic ground state among collinear orders", "method": {"name": "r²SCAN+U+rVV10 (U = 1.7 eV on Mn)", "program": "dft", "known_error": "On oxides and halides with a U in our tests, it told rightly whether a magnet has a net moment or is an antiferromagnet in 158 of 184, missed measured ordered moments by 0.3 μB on average, and gave an order to 10 of 11 that really have none. Its competing phases and elements may have used any of our builds. Put on one zero, their energies agreed within 0.13 meV per atom in nine of ten, but about one magnetic run in fifty ended in another state."}, "notes": ["The moments are spins alone, and a site's is that within a sphere whose radius is about 0.4 of its atom's shortest bond.", "A label such as Cl2 counts that element's sites, in the structure's order.", "In our tests on five chlorides and bromides, the gap in r²SCAN with a U was up to 1.5 eV too narrow."], "caution": "Some of these results are doubtful; see the notes after them.", "values": {"magnetic_order": "ferromagnetic", "kind_of_order_is_decided_in_this_method": false, "net_moment_μB_per_formula_unit": 4.0, "magnetisation_T": 0.24, "site_moments_μB": {"Mn": 3.78, "Cl2": -0.06}, "list_of_orders": [{"order": "parallel spins", "energy_meV_per_magnetic_atom": 0}, {"order": "spins opposed in all of the Mn–Mn pairs at 6.09 Å, none at 6.13 Å and all at 6.33 Å", "energy_meV_per_magnetic_atom": 0.2}, {"order": "spins opposed in none of the Mn–Mn pairs at 6.09 Å, all at 6.13 Å and half at 6.33 Å", "energy_meV_per_magnetic_atom": 0.3}, {"order": "spins opposed in all of the Mn–Mn pairs at 6.09 Å, all at 6.13 Å and half at 6.33 Å", "energy_meV_per_magnetic_atom": 1.0}]}, "structure": {"cell": {"a": 6.132, "b": 11.066, "c": 6.087, "beta": 106.92}, "sites": [["Mn", "2a", 0, 0, 0], ["In", "2a", 0, 0.6759, 0], ["Cl", "4c", 0.2267, 0.8387, 0.2452], ["Cl", "4c", 0.2367, 0.0053, 0.7712], ["Cl", "4c", 0.2441, 0.152, 0.2476]], "relaxed_in": "r²SCAN+U+rVV10 (U = 1.7 eV on Mn)", "starting_structure": "a calculated one from the Open Quantum Materials Database"}, "ground_state": {"method": "r²SCAN+U+rVV10", "program": "dft", "energy_above_hull_meV_per_atom": 17}, "notes_on_the_results": {"notes": ["By their coarse meshes of k-points, the list's energies can be several meV off.", "The magnetic order is undecided, since the lowest states are too close to rank with confidence. One of them has opposed spins and no net moment, and the values are for another.", "This is the lowest state found from six collinear starts. The list's distances and energies, per Mn, are from rougher runs with fewer k-points, on the structure relaxed from parallel spins. With the full k-points, and relaxed only where that promised a gain, the best other state lies 0.2 meV per Mn higher. The gap depends on the order: in r²SCAN+U+rVV10 and on the same k-points, another state, with opposed spins and no net moment, has a gap that is 0.13 eV wider. In the rougher runs, an opposed order at +1.5 meV per Mn has a gap in r²SCAN+U+rVV10 that is 0.22 eV wider than parallel spins'. The list leaves out further states, from +1.2 up.", "The electrons with a U may settle in several states, and this is the lowest that a search found in this cell."]}}